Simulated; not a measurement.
{"formula": "PrPd2As2", "space_group": "I4/mmm", "property": "optical response and colour of a metal", "method": {"name": "r²SCAN", "program": "our DFT code", "known_error": "In our tests on 21 metals, its reflectance near 633 nm missed the measured one by 4 percentage points in the median, but by 19 to 28 in copper, TiN and AuAl₂, and in an earlier test by 38 in VN."}, "notes": ["The spectrum is that of independent particles, without local fields or spin–orbit coupling. The free electrons' damping isn't calculated, but taken as 0.1 eV. The transitions between bands are smeared by 0.1 eV, and their lifetimes, which would smooth peaks and dips, are left out.", "A reflectance is a flat surface's at normal incidence, and the colour is that of its mirror reflection in daylight. They and ε are means over polarisations. The film is free-standing and has that mean ε, and the sunlight is AM1.5G. The sphere is far smaller than the wavelength, and a value for a range is a mean over photon energy.", "The 4f electrons of Pr are held in the core, so every transition from or to them is missing.", "The lowest plasmon is taken as the first energy at which ε₁ rises through zero with an ε₂ under 2, or under 5 if that zero is sharp. The strongest peak of energy loss can lie far higher. Over 8 eV ε₁ often grazes zero, so the plasmon can be many eV wide, and another zero could have counted. Its energy hasn't been tested against measurement.", "The remaining notes are on the crystal's structure and ground state.", "A real form can lie above another if it is made at high pressure or temperature. DFT can also misrank two forms, as r²SCAN puts rutile above anatase, and hcp Co above bcc.", "Pr is calculated as trivalent, with its 4f electrons held in the core, so their moment and levels are left out. Its PAW file is pslibrary's, regenerated with an added f projector that was set by agreement with VASP."], "caution": "The crystal's structure or ground state is in some doubt; see the notes after the results.", "values": {"unscreened_plasma_energy_of_free_electrons_eV": 4.45, "least_unscreened_plasma_energy_over_polarisations_eV": 4.11, "polarisation_of_plasmon_and_onset": "along c", "lowest_plasmon_eV": 14.16, "interband_onset_eV": null, "reflectance_percent": {"450 nm": 44, "550 nm": 47, "633 nm": 52, "650 nm": 52}, "permittivity_at_633_nm": {"ε1": 0.72, "ε2": 13}, "interband_ε2": {"0.5 eV": 35, "0.75 eV": 32, "1 eV": 32, "1.25 eV": 25, "1.5 eV": 19, "2 eV": 13, "3 eV": 11, "5 eV": 7.2}, "colour_CIELAB": {"L*": 75, "a*": 2, "b*": 3, "C*": 4}, "sunlight_absorbed_by_an_opaque_piece_percent": 46, "daylight_through_a_10_nm_film_percent": 33, "width_of_hyperbolic_range_eV": 0.0, "absorption_of_a_small_sphere_in_water_um2_per_um3": {"400 to 700 nm": 19, "700 to 1350 nm": 6.2}, "mean_interband_ε2_from_800_to_2500_nm": 28}, "structure": {"cell": {"a": 4.294, "c": 10.453}, "sites": [["Pr", "2a", 0, 0, 0], ["Pd", "4d", 0, 0.5, 0.25], ["As", "4e", 0, 0, 0.3799]], "relaxed_in": "r²SCAN", "starting_structure": "a calculated one from the Materials Project"}, "ground_state": {"method": "r²SCAN", "program": "our DFT code", "energy_above_hull_meV_per_atom": 28, "magnetic_order_without_4f_moments": "none"}, "notes_on_the_results": {"notes": ["The free electrons' plasma energy is 4.45 eV (4.1 across c and 5.1 along c). The plasmon is given for light polarised along c, where the crystal conducts best. That polarisation's ε₁ first rises through zero at 3.30 eV, but with an ε₂ of 6.6 that is too damped to count as a plasmon. The lowest zero that is sharp, or has little loss, is the plasmon at 14.16 eV.", "Up to 8 eV, the mean ε₂ of the transitions between bands has local peaks of 33 at 0.8 eV and 8.6 at 6.5 eV. For light polarised along c, the ε₂ of the transitions between bands is already over 1 at 0.3 eV, the lowest energy that is looked at, so no onset is given. A clear window, in which it stays under 1 just above the plasmon, is looked for only where the plasmon lies under 5 eV.", "At 633 nm, by axis, ε is 5.8 + 15i across c and −9.5 + 10i along c. Depending on the polarisation, it reflects 44% across c and 67% along c, a contrast of 23 points.", "The absorption of a small sphere of it in water has no strong, clear peak between 0.5 and 5 eV, but rises to 49 μm² per μm³ by 5 eV. The sphere's plasmon needs ε₁ near −3.5 and a small ε₂.", "From 1.25 eV to 3.30 eV, ε₁ is negative for one polarisation and positive for another, and that is the widest of several such stretches. But to count as hyperbolic it has to be larger in size than ε₂ in both, and no such range is 0.05 eV wide. Within that stretch it comes nearest at 1.88 eV, where ε is 6.0 + 14i across c and −12 + 11i along c.", "The remaining notes are on the crystal's structure and ground state.", "Another structure of this formula, one built by analogy with a form of PrNi₂As₂, in space group P4/nmm, lies 19 meV per atom below the crystal."]}, "run_times": {"this_property": ["Our DFT code, r²SCAN single point with independent-particle optics (5 atoms, 600 k-points, 44 empty bands): 3.2 min on 4 vCPUs (AMD EPYC)."]}}